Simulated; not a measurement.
{"formula": "CsK2CdH5", "space_group": "I4/mcm", "property": "spin–orbit splittings at the band edges", "method": {"name": "r²SCAN with spin–orbit coupling", "program": "dft", "known_error": "In our tests on 11 semiconductors with no atom heavier than tellurium, r²SCAN's split-off energies were typically 5% under the measured ones (in Carrier and Wei, arXiv:cond-mat/0403409), while its gaps are usually too narrow, and its spin splittings have had only one test against measurement (Sakano et al., arXiv:1205.3005)."}, "notes": ["The bands, and so the gap, were made self-consistent with spin–orbit coupling, with no atom moved.", "The crystal has an inversion, which with time reversal keeps every level twofold, so no band's spins are split.", "Coordinates of k are in the reciprocal axes of the conventional cell.", "The remaining notes are on the crystal's structure and ground state.", "The gap in r²SCAN is typically 20 to 30% too narrow, by our tests."], "values": {"r²SCAN_gap_without_the_coupling_eV": 3.26, "r²SCAN_gap_with_the_coupling_eV": 3.26, "valence_top_at": "Γ", "conduction_bottom_at": "near k = (0.33, 0, 0)", "valence_spin_splitting_meV": 0, "valence_spin_splitting_coefficient_α_eV_Å": 0, "conduction_spin_splitting_meV": 0, "conduction_spin_splitting_coefficient_α_eV_Å": 0}, "structure": {"cell": {"a": 7.842, "c": 12.077}, "sites": [["Cs", "4a", 0, 0, 0.25], ["K", "8h", 0.1809, 0.6809, 0], ["Cd", "4b", 0, 0.5, 0.25], ["H", "4c", 0, 0, 0], ["H", "16l", 0.1288, 0.6288, 0.3455]], "relaxed_in": "r²SCAN", "starting_structure": "a calculated one from the Alexandria database"}, "ground_state": {"method": "r²SCAN", "program": "dft", "energy_above_hull_meV_per_atom": 6, "magnetic_order": "none"}, "notes_on_the_results": {"notes": ["Without the coupling, neither edge is a threefold level that lies clear of the other bands, so no split-off energy is given."]}, "run_times": {"this_property": ["r²SCAN+SOC single point with band energies (18 atoms, 3×3×3 k-mesh, with a search for the band edges over many further k-points): 16 s on 16 vCPUs (Intel Xeon)."]}}